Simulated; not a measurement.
{"formula": "KTiS2", "space_group": "R3m", "property": "magnetic moments under pressure", "method": {"name": "r²SCAN, from cells of slightly less and more volume with the shape and atoms relaxed, at 0 K", "program": "dft", "known_error": "In our tests of r²SCAN on three strongly magnetic metals, the net moment's fall with pressure was within 12% of the measured one in two of them, but three times too small in YFe₂, and in 29 crystals whose d ln m/d ln V was 1 or more, another meta-GGA found no magnetic order in half, and typically differed by a factor of two in the rest."}, "notes": ["The remaining notes are on the crystal's structure and ground state.", "A real form can lie above another if it is made at high pressure or temperature. DFT can also misrank two forms, as r²SCAN puts rutile above anatase, and hcp Co above bcc.", "Without a U, r²SCAN can turn an insulating sulfide or selenide with moments into a metal, as r²SCAN did GaV₄S₈ in our tests, though most such metals had no gap in HSE06 either.", "r²SCAN can give a metal moments that are too large, or that the real one lacks, and can choose the wrong order."], "caution": "The crystal's structure or ground state is in some doubt; see the notes after the results.", "structure": {"cell": {"a": 3.639, "c": 22.005}, "sites": [["K", "3a", 0, 0, 0], ["Ti", "3a", 0, 0, 0.1689], ["S", "3a", 0, 0, 0.5646], ["S", "3a", 0, 0, 0.7725]], "relaxed_in": "r²SCAN", "starting_structure": "a calculated one from the Materials Project"}, "values": {"log_moment_slope_with_log_volume": 0.2, "hydrostatic_bulk_modulus_GPa": 58.0}, "ground_state": {"method": "r²SCAN", "program": "dft", "energy_above_hull_meV_per_atom": 48, "magnetic_order": "ferromagnetic", "kind_of_order_is_decided_in_this_method": false}, "notes_on_the_results": {"notes": ["With 2% less and more volume (steps of 0.02 in ln V), and the shape and atoms relaxed, in the same magnetic order, the pressure changes by +1.21 and −1.11 GPa, which is a bulk modulus of 58.0 GPa. Each 1% of volume changes a by 0.35% and c by 0.30%.", "The integral of the spin density's size, which is 0.29 μB per atom, changes by −0.39% when squeezed and by +0.42% when stretched, so d ln m/d ln V is 0.20. The net moment doesn't change.", "The remaining notes are on the crystal's structure and ground state.", "Another structure of this formula, one from the Materials Project in space group R-3m, lies 14 meV per atom below the crystal.", "The magnetic order is undecided, since the lowest states are too close to rank with confidence.", "The Ti ions lie on a symmetry axis and, by a rough count from the net moment, may have their d level partly filled, and no run started from a Jahn–Teller distortion that alternates from ion to ion. So r²SCAN could have missed a gap that needs such a distortion, or an order of the orbitals or charges."]}, "run_times": {"this_property": ["r²SCAN relaxation in a fixed cell, 5 runs (4 atoms, 2,700 k-points, spin-polarised): from 16 s (1 step) to 33 s (2 steps) on 16 vCPUs, summing to 2.0 min."]}}